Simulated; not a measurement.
{"material": "amorphous SiO₂/largely crystalline HfO₂ with an oxide layer of 50% In and 50% Nd", "family": "dipole layers between amorphous silica and largely crystalline hafnia", "design": {"dopant": "Nd", "codopant": "In", "share": 50}, "added_cations_1e14_per_cm2": {"In": 3.63, "Nd": 3.63}, "method": "Learned potentials made this structure. NEP89 quenched the two films, and PET-MAD relaxed them, and then, with every mass set to 25 u, melted the middle of the stack at 5000 K, held it at 3200 K for 4.5 ps, cooled it to 1400 K in 9 ps and then to 100 K, and relaxed it. r²SCAN in our DFT code at 500 eV (PAW, Γ point, dipole correction) then relaxed it for up to 12 steps, towards 0.12 eV/Å. Atoms tagged 0 stayed where the potentials put them, and those tagged 2 moved as one body. The undoped stacks' and crystalline oxides' values were calculated beforehand in our DFT code, with the same PAW files. A threshold shift is the vacuum step of a blank, which is the same stack with a layer of HfO₂, less this stack's. The learned potential is poor for open 4f shells, so it melted La in place of Nd, and only the DFT relaxation tells the two apart. There Nd is trivalent, with its 4f electrons held in the core, so their levels are left out of the gap.", "check_against_measurements": "This method missed its check: for six elements, differences between mean shifts were 0.32 V off, where 0.25 was allowed and predicting no change gives 0.44. That supports a large change's direction, and not its size. The other quantities are unchecked. No measured shift was compared for In. No measured shift was compared for Nd.", "limits": "There is no silicon channel, gate metal or fixed charge, and the layer was put at the interface by hand. The potentials have no explicit long-range electrostatics. PET-MAD's energies favour large dipoles more than r²SCAN's do, so it probably exaggerates differences between layers. The slab's free faces can set its gap. The melt's height is fixed by an assumed volume for each oxide, which the added thickness mostly repeats.", "note": "This is one small glass. Its step scatters from glass to glass by 0.6 to 1.2 V, depending on the layer, so only the mean of many is a prediction. A state's shares are as our DFT code divides it among the atoms, and another division would give other shares.", "caution": "Some of these results are doubtful; see the notes after them.", "zero_of_the_shifts": "The blank only adds HfO₂ to HfO₂, which should shift nothing, yet its vacuum step lies 0.26 ± 0.05 V from that of the stack with no layer, for an unknown cause. So the zero of these shifts is unsure by about that much, and those from the blank were mostly more negative than the measured ones.", "threshold_shift_of_all_cells_V": {"mean": -0.443, "standard_error": 0.072, "cells": 127, "mean_from_the_stack_with_no_layer": -0.181}, "r2SCAN": {"vacuum_step_hafnia_less_silica_eV": 0.098, "slab_gap_eV": 2.148, "highest_filled_state_shares": {"O": 0.95, "Si": 0.0, "Hf": 0.05, "Nd": 0.0, "In": 0.0}, "lowest_empty_state_shares": {"O": 0.55, "Si": 0.06, "Hf": 0.01, "Nd": 0.02, "In": 0.35}, "threshold_shift_V": -1.493, "largest_force_left_eV_per_angstrom": 0.115, "dopants": {"In": {"effective_coordination_number": 4.24, "oxygen_bond_angstrom": 2.099, "share_of_its_oxygens_on_Si": 0.81, "share_of_its_oxygens_on_Hf": 0.19}, "Nd": {"effective_coordination_number": 5.54, "oxygen_bond_angstrom": 2.407, "share_of_its_oxygens_on_Si": 0.4, "share_of_its_oxygens_on_Hf": 0.75}}, "Si_O_Si_bridges": 39, "oxygens_on_one_Si": 19, "O_O_bonds": 0}, "structure_from_the_learned_potentials": {"cell_angstrom": [10.5, 10.5, 29.0], "elements": "O O Si O Si O O O O O Si Si O O O O O O O Si O O Si O O O O O Si O O O O Si O Si O Si O O Si O O O Si O O O Si O Si Si Si Si Si O O O O O O O O O Si Si Si Si O Si O Si O O O Hf O O O O O O O Hf Hf O O O O O Hf Hf O O O O O O Hf Hf O O Hf O Hf O O Hf Hf O Hf Hf O O Hf O Hf O O Hf O O O O O O Hf O Hf O O Hf O O O Hf O Hf Hf O O Hf Hf O O Nd O Nd O Nd O In O In O O O O In Nd O O O In", "tags": "11101100100001111100010011001010101110101001101101000000001100000111111121221212111222211121221111211111122112211222122221212222112211121122211211111111111111111111", "positions_angstrom": [[2.4, 3.575, 11.94], [10.182, 4.273, 9.316], [1.33, 0.714, 9.25], [2.556, 7.418, 8.644], [2.246, 1.946, 11.96], [5.318, 7.372, 12.422], [2.048, 0.667, 7.817], [3.734, 3.728, 5.884], [1.348, 9.654, 9.745], [0.396, 8.59, 7.6], [4.088, 7.032, 8.294], [5.14, 9.681, 6.765], [4.251, 5.845, 7.206], [2.586, 2.871, 15.457], [2.174, 6.911, 18.746], [7.864, 3.994, 12.257], [0.348, 7.362, 10.019], [0.675, 5.606, 11.824], [7.866, 5.01, 7.495], [4.957, 4.532, 6.568], [5.914, 10.472, 7.966], [8.37, 10.424, 8.861], [1.022, 4.642, 8.457], [4.654, 8.32, 7.504], [8.609, 7.551, 15.083], [6.54, 9.317, 10.317], [7.579, 8.41, 7.795], [7.849, 2.363, 8.234], [1.538, 1.695, 15.872], [9.134, 9.117, 5.723], [0.874, 1.6, 12.78], [1.551, 3.405, 7.545], [7.191, 4.333, 9.873], [1.189, 8.236, 8.948], [1.194, 5.813, 15.219], [0.072, 7.187, 11.616], [4.501, 0.625, 15.152], [7.139, 3.821, 8.314], [3.175, 6.153, 11.68], [9.204, 5.132, 5.352], [2.115, 5.002, 11.248], [6.347, 9.361, 5.689], [3.873, 10.435, 6.092], [2.146, 4.933, 9.618], [4.278, 0.08, 13.657], [7.524, 7.031, 5.608], [5.453, 4.97, 11.611], [2.162, 1.505, 10.397], [2.306, 0.413, 6.234], [3.43, 1.103, 12.696], [7.704, 5.474, 5.946], [7.001, 9.549, 8.79], [0.225, 5.644, 5.739], [2.143, 3.384, 6.004], [7.676, 8.526, 6.17], [5.615, 3.677, 7.785], [6.231, 4.824, 5.54], [2.024, 1.841, 5.5], [4.864, 6.75, 9.705], [10.392, 1.433, 9.076], [0.423, 7.21, 5.283], [0.58, 5.734, 7.333], [1.295, 9.807, 5.568], [1.266, 4.502, 5.175], [0.193, 8.676, 6.008], [4.749, 6.369, 11.284], [6.515, 3.808, 11.332], [8.78, 1.416, 9.25], [8.974, 6.875, 11.743], [2.653, 5.758, 15.822], [4.941, 2.985, 16.734], [3.359, 3.091, 17.058], [9.153, 6.903, 21.991], [3.183, 7.333, 16.295], [7.403, 9.656, 23.764], [5.656, 8.367, 23.385], [3.846, 5.507, 20.046], [2.157, 4.383, 21.801], [3.373, 3.112, 18.82], [3.907, 1.973, 23.823], [7.771, 3.453, 17.959], [8.914, 4.558, 15.151], [5.623, 8.426, 18.024], [9.159, 3.125, 23.389], [0.404, 0.539, 22.29], [5.661, 4.375, 21.804], [0.409, 1.973, 23.818], [10.409, 8.235, 19.807], [0.614, 0.299, 20.223], [7.334, 0.134, 20.203], [9.154, 8.368, 23.383], [9.185, 10.015, 19.605], [3.9, 9.658, 23.759], [7.404, 7.216, 23.811], [3.827, 5.537, 14.717], [8.366, 1.66, 10.799], [8.259, 8.527, 18.606], [8.15, 6.334, 17.302], [7.405, 5.784, 22.284], [7.32, 8.203, 16.818], [4.002, 8.367, 19.969], [2.369, 1.57, 17.309], [6.064, 1.082, 16.253], [0.834, 2.986, 19.176], [1.868, 8.578, 19.965], [3.902, 7.218, 23.81], [3.905, 4.413, 23.756], [2.161, 1.327, 19.333], [9.858, 6.161, 16.017], [0.4, 9.659, 23.755], [3.903, 5.786, 22.284], [4.233, 6.94, 18.541], [3.862, 0.59, 20.189], [7.409, 1.971, 23.825], [3.905, 0.539, 22.297], [0.406, 4.414, 23.752], [1.897, 4.843, 19.354], [5.659, 9.626, 21.806], [2.156, 6.906, 21.987], [5.659, 3.122, 23.391], [2.158, 1.654, 22.002], [1.412, 0.137, 15.288], [5.654, 6.9, 21.994], [2.797, 4.756, 17.147], [2.152, 9.629, 21.801], [9.157, 4.378, 21.801], [2.158, 3.125, 23.387], [5.658, 1.65, 22.009], [4.379, 7.412, 14.23], [7.188, 2.379, 15.203], [9.156, 1.654, 22.005], [7.406, 0.537, 22.298], [0.337, 5.683, 20.226], [7.614, 5.781, 20.097], [0.044, 7.904, 16.835], [2.154, 8.37, 23.38], [9.405, 1.018, 18.32], [5.485, 9.893, 19.567], [0.404, 5.788, 22.279], [7.409, 4.412, 23.759], [9.149, 9.629, 21.804], [9.681, 2.926, 17.875], [9.174, 6.539, 19.164], [0.405, 7.218, 23.806], [5.993, 7.528, 15.228], [5.873, 3.9, 19.433], [8.963, 0.013, 13.439], [9.038, 2.538, 13.967], [7.22, 9.967, 15.916], [6.732, 4.618, 16.07], [0.616, 8.279, 12.626], [6.598, 0.637, 11.309], [5.766, 10.298, 13.008], [1.714, 8.913, 16.631], [5.498, 5.542, 17.883], [2.157, 9.826, 18.425], [5.714, 2.448, 11.311], [10.291, 5.08, 17.841], [9.095, 4.968, 10.841], [7.657, 8.58, 13.417], [5.662, 0.748, 18.15], [0.034, 2.302, 16.041], [3.466, 9.16, 13.84], [0.469, 10.15, 13.391]]}, "structure_after_r2SCAN": {"cell_angstrom": [10.5, 10.5, 29.0], "elements": "O O Si O Si O O O O O Si Si O O O O O O O Si O O Si O O O O O Si O O O O Si O Si O Si O O Si O O O Si O O O Si O Si Si Si Si Si O O O O O O O O O Si Si Si Si O Si O Si O O O Hf O O O O O O O Hf Hf O O O O O Hf Hf O O O O O O Hf Hf O O Hf O Hf O O Hf Hf O Hf Hf O O Hf O Hf O O Hf O O O O O O Hf O Hf O O Hf O O O Hf O Hf Hf O O Hf Hf O O Nd O Nd O Nd O In O In O O O O In Nd O O O In", "tags": "11101100100001111100010011001010101110101001101101000000001100000111111121221212111222211121221111211111122112211222122221212222112211121122211211111111111111111111", "positions_angstrom": [[2.293, 3.522, 11.956], [10.171, 4.25, 9.289], [1.301, 0.709, 9.218], [2.556, 7.418, 8.644], [2.11, 1.894, 11.914], [5.367, 7.086, 12.274], [2.048, 0.667, 7.817], [3.734, 3.728, 5.884], [1.313, 9.657, 9.753], [0.396, 8.59, 7.6], [4.088, 7.032, 8.294], [5.14, 9.681, 6.765], [4.251, 5.845, 7.206], [2.412, 2.657, 15.008], [1.975, 6.629, 18.314], [7.63, 4.044, 12.24], [0.315, 7.325, 9.948], [0.573, 5.54, 11.759], [7.866, 5.01, 7.495], [4.957, 4.532, 6.568], [5.914, 10.472, 7.966], [8.327, 10.476, 8.988], [1.022, 4.642, 8.457], [4.654, 8.32, 7.504], [8.428, 7.348, 14.714], [6.582, 9.237, 10.308], [7.579, 8.41, 7.795], [7.849, 2.363, 8.234], [1.331, 1.519, 15.422], [9.134, 9.117, 5.723], [0.655, 1.555, 12.606], [1.551, 3.405, 7.545], [7.116, 4.315, 9.856], [1.189, 8.236, 8.948], [1.014, 5.545, 14.784], [-0.046, 7.102, 11.515], [4.285, 0.362, 14.954], [7.139, 3.821, 8.314], [3.095, 6.129, 11.665], [9.204, 5.132, 5.352], [2.035, 4.945, 11.255], [6.347, 9.361, 5.689], [3.873, 10.435, 6.092], [2.136, 4.912, 9.624], [4.104, -0.16, 13.446], [7.524, 7.031, 5.608], [5.127, 4.646, 11.386], [2.083, 1.561, 10.327], [2.306, 0.413, 6.234], [3.214, 0.922, 12.581], [7.704, 5.474, 5.946], [7.001, 9.549, 8.79], [0.225, 5.644, 5.739], [2.143, 3.384, 6.004], [7.676, 8.526, 6.17], [5.615, 3.677, 7.785], [6.231, 4.824, 5.54], [2.024, 1.841, 5.5], [4.866, 6.665, 9.654], [10.383, 1.401, 8.923], [0.423, 7.21, 5.283], [0.58, 5.734, 7.333], [1.295, 9.807, 5.568], [1.266, 4.502, 5.175], [0.193, 8.676, 6.008], [4.666, 6.163, 11.169], [6.385, 3.656, 11.245], [8.81, 1.483, 9.253], [8.861, 6.787, 11.589], [2.45, 5.447, 15.426], [4.77, 2.769, 16.305], [3.186, 2.83, 16.643], [8.94, 6.623, 21.514], [3.0, 7.027, 15.905], [7.19, 9.376, 23.288], [5.443, 8.087, 22.908], [3.671, 5.237, 19.588], [1.945, 4.103, 21.324], [3.221, 2.827, 18.399], [3.694, 1.693, 23.346], [7.544, 3.216, 17.53], [8.744, 4.406, 14.757], [5.417, 8.192, 17.586], [8.946, 2.844, 22.912], [0.192, 0.259, 21.814], [5.448, 4.095, 21.327], [0.196, 1.693, 23.341], [10.217, 7.973, 19.354], [0.416, 0.032, 19.741], [7.142, -0.136, 19.738], [8.941, 8.088, 22.906], [8.992, 9.758, 19.161], [3.688, 9.377, 23.282], [7.192, 6.936, 23.334], [3.666, 5.217, 14.374], [8.549, 1.894, 10.796], [8.054, 8.258, 18.207], [7.971, 6.096, 16.894], [7.192, 5.504, 21.808], [7.133, 7.963, 16.428], [3.789, 8.107, 19.512], [2.154, 1.364, 16.856], [5.932, 0.874, 15.889], [0.643, 2.732, 18.729], [1.67, 8.314, 19.489], [3.689, 6.938, 23.334], [3.692, 4.133, 23.28], [1.969, 1.057, 18.882], [9.698, 5.983, 15.637], [0.188, 9.378, 23.278], [3.69, 5.506, 21.808], [4.03, 6.686, 18.094], [3.652, 0.309, 19.72], [7.196, 1.691, 23.349], [3.693, 0.259, 21.82], [0.194, 4.134, 23.275], [1.704, 4.574, 18.933], [5.446, 9.346, 21.329], [1.943, 6.626, 21.51], [5.446, 2.841, 22.914], [1.945, 1.373, 21.526], [1.143, -0.031, 14.849], [5.442, 6.62, 21.518], [2.564, 4.464, 16.755], [1.94, 9.349, 21.324], [8.944, 4.098, 21.324], [1.945, 2.845, 22.91], [5.445, 1.37, 21.533], [4.183, 7.115, 13.987], [7.034, 2.167, 14.794], [8.943, 1.374, 21.528], [7.194, 0.256, 21.821], [0.124, 5.412, 19.764], [7.363, 5.495, 19.638], [-0.064, 7.714, 16.356], [1.941, 8.089, 22.903], [9.185, 0.791, 17.872], [5.285, 9.636, 19.124], [0.191, 5.508, 21.802], [7.197, 4.132, 23.282], [8.936, 9.349, 21.328], [9.47, 2.702, 17.47], [8.954, 6.272, 18.776], [0.193, 6.938, 23.33], [5.826, 7.154, 14.93], [5.626, 3.677, 18.986], [8.555, -0.176, 12.802], [8.876, 2.502, 13.643], [7.013, 9.708, 15.472], [6.57, 4.396, 15.718], [0.501, 8.182, 12.536], [6.934, 0.492, 11.453], [5.574, 10.07, 12.801], [1.596, 8.731, 16.107], [5.296, 5.301, 17.436], [1.982, 9.58, 17.938], [5.826, 2.187, 11.204], [10.083, 4.843, 17.409], [9.009, 4.818, 10.823], [7.334, 8.273, 13.098], [5.51, 0.551, 17.766], [-0.17, 2.132, 15.618], [3.322, 8.898, 13.617], [0.101, 10.089, 13.007]]}, "notes_on_the_results": {"known_limit": "Where our DFT code holds a lanthanide's 4f shell in the core, it uses pslibrary's PAW files with an added f projector. That projector was set by agreement with VASP, so a repeat in VASP isn't wholly independent. "}, "run_times": ["melt and quench of 2 cells with the learned potential PET-MAD, 64 runs (164 atoms): 2,757 to 4,960 s each on 4 vCPUs (AMD EPYC, Intel Xeon).", "r²SCAN relaxation in our DFT code, 127 runs (164 atoms): 118 to 1,465 s each on 16 vCPUs (AMD EPYC, Intel Xeon).", "HSE06 single point in our DFT code, 4 runs (164 atoms): 840 to 1,235 s each on 16 vCPUs (Intel Xeon)."]}